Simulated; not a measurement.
{"formula": "ScCu2Au8", "space_group": "C2/m", "property": "Bader charges", "method": {"name": "r²SCAN, with Bader's analysis of the density", "program": "our DFT code", "known_error": "In our tests on over 100 crystals, our DFT code's and VASP's mean charges of an element differed by 0.01 e in the median, and by about 0.3 e at most, in perchlorates, where our DFT code's match a calculation with all the electrons."}, "notes": ["Sites are numbered by element in the order of the structure's list, and are given only where an element's atoms differ by 0.05 e or more.", "A Bader charge is not an oxidation state: in a salt it's usually smaller, and in an alloy it also counts how the atoms share the space.", "Our own script averages the atoms' charges, and gives any maximum of the density on a bond between two like atoms of a non-metal or metalloid to those atoms.", "Electrons between the atoms, as in an electride, count as an atom's unless the density has a maximum there.", "The values leave out spin–orbit coupling."], "values": {"mean_charges_e": {"Sc": 1.73, "Cu": 0.39, "Au": -0.31}, "charges_of_unlike_sites_e": {"Au1": -0.29, "Au2": -0.27, "Au3": -0.37, "Au4": -0.33}, "mean_basin_volumes_Å3": {"Sc": 10.0, "Cu": 11.4, "Au": 18.8}}, "structure": {"cell": {"a": 14.518, "b": 4.082, "c": 6.508, "beta": 108.27}, "sites": [["Sc", "2a", 0, 0, 0], ["Cu", "4i", 0.2774, 0, 0.3603], ["Au", "4i", 0.1045, 0, 0.4623], ["Au", "4i", 0.1816, 0, 0.9243], ["Au", "4i", 0.3545, 0, 0.7951], ["Au", "4i", 0.4551, 0, 0.2715]], "relaxed_in": "r²SCAN", "starting_structure": "a calculated one from the Alexandria database"}, "ground_state": {"method": "r²SCAN", "program": "our DFT code", "energy_above_hull_meV_per_atom": 28, "magnetic_order": "none"}, "run_times": {"this_property": ["Our DFT code, r²SCAN single point with Bader charges (11 atoms, 512 k-points): 11 s on 16 vCPUs (AMD EPYC)."]}}